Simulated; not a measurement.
{"formula": "BaCaHfZrO6", "space_group": "F-43m", "property": "band gap", "method": {"name": "HSE06, without phonons or spin–orbit coupling, but for the values that name the coupling", "program": "dft", "known_error": "In our tests on crystals other than halides to which it gave 4 to 6 eV, HSE06 missed 14 measured band gaps by 0.4 eV on average, nearly always too narrow, and 28 edges of absorption by as much, either way."}, "notes": ["The change that spin–orbit coupling makes to the gap is from HSE06 made self-consistent with it."], "structure": {"cell": {"a": 8.292}, "sites": [["Ba", "4a", 0, 0, 0], ["Ca", "4b", 0.5, 0.5, 0.5], ["Hf", "4c", 0.25, 0.25, 0.25], ["Zr", "4d", 0.75, 0.75, 0.75], ["O", "24g", 0.0009, 0.25, 0.25]], "relaxed_in": "r²SCAN", "starting_structure": "a calculated one from the Materials Project"}, "values": {"band_gap_eV": 4.99, "gap_type": "direct", "valence_top_at": "Γ", "conduction_bottom_at": "Γ", "least_direct_gap_eV": 4.99, "band_gap_with_spin_orbit_eV": 4.95, "least_direct_gap_with_spin_orbit_eV": 4.95}, "ground_state": {"method": "r²SCAN", "program": "dft", "energy_above_hull_meV_per_atom": 102, "band_gap_eV": 4.01, "band_gap_with_spin_orbit_eV": 3.95, "magnetic_order": "none"}, "run_times": {"this_property": ["HSE06 single point, 2 runs (10 atoms): 7 s (3×3×3 k-mesh) and 9 s (4×4×4 k-mesh) on 16 vCPUs (AMD EPYC).", "HSE06+SOC single point (10 atoms, 3×3×3 k-mesh): 27 s on 16 vCPUs (AMD EPYC).", "Together these used 11 vCPU-minutes."]}}